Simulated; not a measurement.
{"formula": "ScCoP", "space_group": "Pnma", "property": "magnetic ground state among collinear orders", "method": {"name": "r²SCAN", "program": "dft", "known_error": "On metals of V to Ni other than oxides and halides in our tests, it told rightly whether a magnet has a net moment or is an antiferromagnet in 82 of 96, made strong magnets' net moments 14% too large on average, and gave moments to 13 of 22 that have no magnetic order."}, "notes": ["The moments are spins alone, and a site's is that within a sphere whose radius is about 0.4 of its atom's shortest bond.", "Moments that are too large can reverse the polarisation's sign, as they do in iron.", "In our tests r²SCAN made most magnetic metals' net moments too large, a few by over half. A weak moment can be several times too large, and even a large one may not be real."], "caution": "Some of these results are doubtful; see the notes after them.", "structure": {"cell": {"a": 6.261, "b": 3.785, "c": 6.927}, "sites": [["Sc", "4c", 0.0107, 0.25, 0.1886], ["Co", "4c", 0.15, 0.25, 0.5618], ["P", "4c", 0.2817, 0.25, 0.8862]], "relaxed_in": "r²SCAN", "starting_structure": "a calculated one from the Materials Project"}, "values": {"magnetic_order": "ferromagnetic", "kind_of_order_is_decided_in_this_method": true, "net_moment_μB_per_formula_unit": 0.88, "magnetisation_T": 0.25, "site_moments_μB": {"Sc": -0.06, "Co": 0.99, "P": 0.05}, "spin_polarisation_at_fermi_level_percent": -13, "list_of_orders": [{"order": "parallel spins", "energy_meV_per_magnetic_atom": 0}, {"order": "spins opposed in none of the Co–Co pairs at 2.80 Å, half at 4.07 Å and half at 5.33 Å", "energy_meV_per_magnetic_atom": 30}, {"order": "spins opposed in 1/4 of the Co–Co pairs at 2.80 Å, half at 4.07 Å and half at 5.33 Å (0.8 μB on Co)", "energy_meV_per_magnetic_atom": 42}, {"order": "spins opposed in none of the Co–Co pairs at 2.80 Å, all at 4.07 Å and all at 5.33 Å", "energy_meV_per_magnetic_atom": 45}, {"order": "spins opposed in all of the Co–Co pairs at 2.80 Å, half at 4.07 Å and half at 5.33 Å (0.4 μB on Co)", "energy_meV_per_magnetic_atom": 77}]}, "ground_state": {"method": "r²SCAN", "program": "dft", "energy_above_hull_meV_per_atom": 0}, "notes_on_the_results": {"notes": ["By their coarse meshes of k-points, the list's energies can be several meV off.", "The polarisation is averaged over about 0.1 eV, and is negative since it favours the minority spin.", "Learned potentials relaxed some other structures of this formula and put them higher, and DFT didn't calculate them, so one may still be lower.", "This is the lowest state found from 14 collinear starts. The list's distances and energies, per Co, are from rougher runs with fewer k-points, on the structure relaxed from parallel spins. With the two compared states relaxed and with the full k-points, the best other state lies 29 meV per Co higher. The list leaves out further states, from +51 up."]}}